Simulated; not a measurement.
{"material": "amorphous Si oxynitride with 16% N", "nominal_atomic_percent": {"N": 10.39, "O": 54.55, "Si": 35.06}, "how_its_cells_were_made": "The learned potential PET-MAD-S 1.6 cooled 6 melts of about 97 atoms (starting temperature 4200 to 4500 K) at 92 to 99 K/ps, with its pressure corrected to DFT's, to 45% of their starting temperature, and then to 300 K in a few ps. VASP, in r²SCAN+rVV10 without spin, then relaxed each glass's atoms and volume at 0 K. Springs kept the hot anions from pairing. So fast a quench leaves more disorder than a real glass has, and the composition may really crystallise or unmix.", "cell": "Number 6 of 6. One cell's values scatter about the glass's.", "atoms_in_the_cell": {"N": 10, "O": 53, "Si": 34}, "structure": {"method": "A learned potential's quench, last relaxed in r²SCAN+rVV10 by our DFT code.", "cubic_cell_side_angstrom": 10.719, "positions_angstrom": {"N": [[4.6, 0.4, 6.99], [8.73, 9.88, 3.55], [6.49, 3.19, 0.3], [7.67, 9.74, 6.23], [0.63, 7.25, 8.13], [0.88, 10.55, 2.78], [9.21, 2.91, 0.38], [8.19, 9.48, 9.05], [9.63, 2.6, 6.6], [10.23, 0.07, 5.19]], "O": [[5.23, 1.67, 9.39], [0.46, 2.42, 9.17], [7.76, 3.6, 8.5], [1.54, 8.5, 4.55], [10.28, 0.01, 7.74], [8.56, 6.91, 8.05], [4.55, 2.75, 5.69], [1.28, 6.03, 3.64], [5.13, 2.92, 2.62], [6.06, 9.4, 2.94], [5.5, 0.65, 4.48], [0.63, 3.76, 4.78], [4.9, 9.0, 5.39], [6.03, 5.93, 2.86], [10.44, 4.23, 2.4], [6.87, 2.02, 6.42], [3.74, 3.01, 0.53], [3.7, 6.12, 1.62], [1.35, 9.15, 9.83], [9.74, 8.09, 5.92], [1.98, 8.19, 2.04], [3.69, 7.17, 3.96], [3.35, 6.39, 8.42], [4.09, 4.77, 4.09], [7.04, 1.02, 2.1], [6.14, 6.13, 8.5], [6.55, 4.39, 4.88], [7.22, 7.49, 10.34], [3.07, 8.64, 7.23], [2.91, 1.59, 2.66], [1.5, 6.69, 0.0], [1.34, 1.51, 6.72], [8.19, 5.24, 10.2], [4.64, 4.24, 9.18], [1.22, 4.0, 7.32], [8.18, 1.27, 8.51], [0.88, 1.91, 0.99], [3.62, 8.28, 0.08], [9.84, 7.96, 10.51], [2.67, 10.7, 0.75], [9.93, 0.42, 10.31], [2.31, 3.96, 2.54], [3.59, 10.35, 9.15], [9.67, 1.74, 2.91], [5.7, 8.82, 7.91], [8.62, 5.88, 3.81], [2.99, 2.2, 8.5], [2.13, 6.46, 6.07], [4.71, 5.15, 6.63], [7.75, 3.55, 2.61], [3.48, 9.9, 3.39], [7.95, 9.54, 1.05], [9.99, 5.45, 6.45]], "Si": [[1.0, 4.47, 3.36], [4.42, 6.02, 3.09], [10.53, 1.04, 6.49], [10.5, 1.93, 10.54], [9.93, 6.95, 7.08], [7.93, 3.65, 10.16], [2.16, 7.01, 4.56], [2.71, 7.24, 0.95], [4.99, 3.06, 10.2], [9.02, 9.49, 5.3], [1.98, 9.3, 3.21], [1.79, 0.84, 1.78], [6.54, 2.55, 1.9], [5.45, 1.42, 5.9], [10.68, 4.01, 6.25], [2.29, 7.21, 7.5], [9.2, 0.1, 8.9], [4.69, 5.5, 8.19], [5.0, 4.25, 5.33], [4.96, 9.89, 4.04], [8.34, 8.62, 10.53], [4.07, 1.0, 8.49], [0.57, 7.72, 9.81], [10.08, 0.26, 3.51], [7.54, 6.36, 9.23], [3.54, 2.97, 2.14], [2.81, 9.61, 10.32], [8.1, 2.44, 7.4], [4.5, 9.37, 6.9], [1.53, 2.55, 7.96], [7.44, 10.13, 2.46], [9.34, 3.11, 2.11], [7.24, 9.22, 7.68], [7.28, 5.19, 3.65]]}}, "density": {"method": "The volume that VASP's r²SCAN+rVV10 gave after the learned potential's quench.", "known_error": "It was 4% from the measured density (root mean square) in 45 oxide glasses and dense films.", "g_per_cm3": 2.62}, "thermal_conductivity": {"method": "Calculated by the harmonic theory of Allen and Feldman, in r²SCAN+rVV10 without spin, by our plane-wave PAW DFT code. That relaxed the cell's atoms again at its volume, to 0.003 eV/Å, and found its force constants by perturbation theory, at 500 eV and Γ. They were interpolated to 4×4×4 wavevectors, with the long-ranged forces of the Born charges. A mode's diffusivity sums its couplings to the others by the heat flux, and we gave that sum's delta function a Gaussian's standard deviation of 1.6 meV, which is four spacings of the lower half of the modes. The modes have Bose–Einstein statistics, and the structure is frozen at every temperature. Anharmonicity, the long free paths of sound waves, any electrons' heat and a film's interfaces are left out.", "known_error": "It usually reads low, and it failed its check on films. For about 55 bulk oxide glasses at room temperature, it gave a median 0.8 of the measured value, and 0.65 to 1.1 for eight in ten. About a quarter of those were measured as diffusivities, which we multiplied by our own heat capacities. For 19 oxide and nitride films the median was 0.8 too, but that range was 0.5 to 1.6, and it predicted the changes between one laboratory's films no better than assuming none. In–Zn and In–Ga–Zn oxides read 0.45 to 0.75, and no oxide of Hf or Zr could be checked. Other temperatures are nearly unchecked, and the cold values can be much lower still, as Si₃N₄'s was at 100 K.", "at_300_k_w_per_m_k": 1.08, "along_x_y_and_z_at_300_k_w_per_m_k": [1.01, 1.05, 1.19], "by_temperature_w_per_m_k": {"100 K": 0.478, "150 K": 0.707, "200 K": 0.872, "250 K": 0.993, "300 K": 1.08, "400 K": 1.21, "500 K": 1.29, "600 K": 1.34}}, "dielectric_response": {"method": "Perturbation theory in r²SCAN+rVV10 by our DFT code, on a shifted 2×2×2 mesh, with the ions' part from the harmonic modes at Γ. One soft mode can dominate that part in a cell.", "known_error": "These weren't themselves checked against measurements. In 356 oxide cells both constants were a median 2% above those of a method in VASP, whose static constant erred by about 25% against measured oxides. That one was 1.6 to 1.8 times too high for five of nine films with much La or Zr, and only 0.4 to 0.6 of the four highest measured constants, those of Nb₂O₅, SrTa₂O₆, LaLuO₃ and a bismuth borate.", "electronic_dielectric_constant": 2.59, "static_dielectric_constant": 5.21, "mean_born_charges_e": {"N": -2.04, "O": -1.72, "Si": 3.27}}, "run_times": ["r²SCAN+rVV10 relaxation, perturbation theory with a field and Allen–Feldman sums in our DFT code (97 atoms): 367 s on 16 vCPUs (AMD EPYC)."]}